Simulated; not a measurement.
{"formula": "YTi2Si4", "space_group": "Immm", "property": "optical response and colour of a metal", "method": {"name": "r²SCAN", "program": "dft", "known_error": "In our tests on 21 metals, its reflectance near 633 nm missed the measured one by 4 percentage points in the median, but by 19 to 28 in copper, TiN and AuAl₂, and in an earlier test by 38 in VN."}, "notes": ["The spectrum is that of independent particles, without local fields or spin–orbit coupling. The free electrons' damping isn't calculated, but taken as 0.1 eV. The transitions between bands are smeared by 0.1 eV, and their lifetimes, which would smooth peaks and dips, are left out.", "A reflectance is a flat surface's at normal incidence, and the colour is that of its mirror reflection in daylight. They and ε are means over polarisations. The film is free-standing and has that mean ε, and the sunlight is AM1.5G. The sphere is far smaller than the wavelength, and a value for a range is a mean over photon energy. The dip is the lowest clear local minimum from 390 to 750 nm, and its place is only rough.", "The lowest plasmon is taken as the first energy at which ε₁ rises through zero with an ε₂ under 2, or under 5 if that zero is sharp. The strongest peak of energy loss can lie far higher. Over 8 eV ε₁ often grazes zero, so the plasmon can be many eV wide, and another zero could have counted. Its energy hasn't been tested against measurement."], "values": {"unscreened_plasma_energy_of_free_electrons_eV": 3.25, "least_unscreened_plasma_energy_over_polarisations_eV": 2.85, "polarisation_of_plasmon_and_onset": "along a", "lowest_plasmon_eV": 17.39, "interband_onset_eV": null, "reflectance_percent": {"450 nm": 43, "550 nm": 49, "633 nm": 54, "650 nm": 55}, "permittivity_at_633_nm": {"ε1": -1.3, "ε2": 19}, "dip_in_reflectance": {"wavelength_nm": 410, "reflectance_percent": 42}, "interband_ε2": {"0.5 eV": 51, "0.75 eV": 42, "1 eV": 37, "1.25 eV": 36, "1.5 eV": 27, "2 eV": 18, "3 eV": 13, "5 eV": 13}, "plasmonic_quality_−ε1/ε2_at_633_nm": 0.07, "colour_CIELAB": {"L*": 75, "a*": 2, "b*": 6, "C*": 7}, "sunlight_absorbed_by_an_opaque_piece_percent": 45, "daylight_through_a_10_nm_film_percent": 28, "width_of_hyperbolic_range_eV": 0.0, "absorption_of_a_small_sphere_in_water_um2_per_um3": {"400 to 700 nm": 15, "700 to 1350 nm": 4.8}, "mean_interband_ε2_from_800_to_2500_nm": 38}, "structure": {"cell": {"a": 3.77, "b": 3.775, "c": 16.272}, "sites": [["Y", "2a", 0, 0, 0], ["Ti", "4j", 0.5, 0, 0.1846], ["Si", "4i", 0, 0, 0.4275], ["Si", "4j", 0.5, 0, 0.3393]], "relaxed_in": "r²SCAN", "starting_structure": "a calculated one from the Alexandria database"}, "ground_state": {"method": "r²SCAN", "program": "dft", "energy_above_hull_meV_per_atom": 102, "magnetic_order": "none"}, "notes_on_the_results": {"notes": ["The free electrons' plasma energy is 3.25 eV (3.8 along a, 3.1 along b and 2.9 along c). The plasmon is given for light polarised along a, where the crystal conducts best. That polarisation's ε₁ first rises through zero at 1.03 eV, but with an ε₂ of 36 that is too damped to count as a plasmon. The lowest zero that is sharp, or has little loss, is the plasmon at 17.39 eV.", "Up to 8 eV, the mean ε₂ of the transitions between bands has a local peak of 16 at 4.3 eV. For light polarised along a, the ε₂ of the transitions between bands is already over 1 at 0.3 eV, the lowest energy that is looked at, so no onset is given. A clear window, in which it stays under 1 just above the plasmon, is looked for only where the plasmon lies under 5 eV.", "At 633 nm, by axis, ε is −4.0 + 18i along a, −1.2 + 15i along b and 1.3 + 23i along c. Depending on the polarisation, it reflects 57% along a, 51% along b and 55% along c, a contrast of 6 points.", "The absorption of a small sphere of it in water has no strong, clear peak between 0.5 and 5 eV, but rises to 40 μm² per μm³ by 5 eV. The sphere's plasmon needs ε₁ near −3.5 and a small ε₂.", "From 1.17 eV to 2.43 eV, ε₁ is negative for one polarisation and positive for another, and that is the widest of several such stretches. But to count as hyperbolic it has to be larger in size than ε₂ in both, and no such range is 0.05 eV wide. Within that stretch it comes nearest at 1.39 eV, where ε is −4.9 + 31i along a, −5.7 + 32i along b and 5.2 + 32i along c."]}, "run_times": {"this_property": ["r²SCAN single point with independent-particle optics (7 atoms, 512 k-points, 79 bands, k·p interpolation between the k-points): 42 s on 4 vCPUs (Intel Xeon)."]}}